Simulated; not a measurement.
{"subject": "Diffusion of one Au adatom at a B step (with a triangular microfacet) of Os(0001)", "series": ["Adatoms at a B step (with a triangular microfacet) of Os(0001), in which the adatom changes", "Au adatoms at a B step (with a triangular microfacet) of metals' close-packed faces, in which the substrate's metal changes"], "substrate": "The cell has Os₁₀₈ and one adatom, in 8.19 × 19.40 Å at 90°, and is 24.8 Å high. It was cut from the hcp crystal (a = 2.731 Å in r²SCAN+rVV10, and r²SCAN+rVV10's c/a of 1.578), with close-packed rows along x, and its lowest 54 atoms are held. The slab is the vicinal (1 0 -1 8) face, whose straight steps have no kinks and lie only four or five rows apart. The clean slab was relaxed in each semilocal method, also from one random shake, which found nothing lower by over 0.02 eV. No other reconstruction was tried, whatever the real face does.", "method": {"r²SCAN+rVV10": "Plane-wave PAW in the DFT code, with a cutoff of 570 eV (the middle of a smooth one), 4 × 2 k-points shifted off Γ, Gaussian smearing of 0.15 eV extrapolated to zero, and a dipole correction. Sites and saddles were run without spin, unless a test of each found a lower magnetic state. Each site and saddle is converged to 0.03 eV/Å on DFT's own forces, and each saddle's DFT curvature along its path is negative or nearly zero, unless a doubt says otherwise. Forces had an SCF tolerance of 1e-6 eV an atom, which is looser than the default. Each energy had the default, and the program's search for lower electronic states.", "PBEsol": "Converged in the same way at its own lattice constant (-0.1%), with a cutoff of 420 eV. Its points began at r²SCAN+rVV10's, and it had no search of its own for other sites or paths.", "RPBE": "Converged in the same way at its own lattice constant (+1.2%), with a cutoff of 420 eV. Its points began at r²SCAN+rVV10's, and it had no search of its own for other sites or paths.", "search": "The learned potential PET-MAD-S v1.6.0, corrected to this case's 32 r²SCAN+rVV10 points, proposed the structures. From 19 unlike places it found 8 sites and traced 6 paths between sites, and 3 exchanges with one surface atom, of which DFT followed the lowest if it came within about 0.6 eV of the hops. Every energy here is DFT's, but which sites a saddle joins, and the stability of each point in other directions, rest on that corrected potential. An exchange that DFT didn't follow can still end far below the adatom's lowest site.", "left_out": "The energies have no zero-point or thermal part, and no spin–orbit coupling. The cell is neutral, and the surface has no defects but those named."}, "known_errors": ["Against 5 measured barriers along steps, r²SCAN+rVV10's median error is 35% (0.27 eV), and against 10 measured Ehrlich–Schwoebel barriers it is 0.15 eV (120% of their mean size), with 0.68 eV the worst. PBEsol's are 39% and 136%, and RPBE's 30% and 98%. Always guessing the median measured value would err by 18% and 0.05 eV (44%), so both miss our marks. It was noticed afterwards that one measured descent probably counts from a trap at the step's brink. Counted so, r²SCAN+rVV10's median error falls to 0.10 eV (85%), which still misses. Real steps have kinks, at which descent can be easier. On flat faces, mostly of metals, r²SCAN+rVV10's barriers have a median error of 26% against 87 measurements, which misses our mark of 20%.", "Against 26 measured adsorption energies of metal atoms, nearly all on metals, r²SCAN+rVV10's median error is 26% (0.53 eV; always guessing the measured median gives 15%), and it binds too strongly in 21. That misses our mark of 10%.", "A harder search from other starts, begun on another potential, was made for 7 random cases of this sort (1 slower one had not ended, and may do worse). It changed none of 27 barriers by over 0.03 eV, and 1 more had a value in only one of the searches. Rearranged structures are only met by chance, and it met one over 0.1 eV below the usual search's lowest in none of those cases.", "In 4 random cases at steps, one more layer with a finer k-mesh and more vacuum changed barriers by a mean of 0.02 eV (4% of their mean size) and at most 0.05 eV, and adsorption energies by a mean of 0.01 eV (1% or less of their mean size) and at most 0.01 eV. It changed one case's Ehrlich–Schwoebel barriers by more, from +0.09 to -0.06 eV by a hop, and from -0.07 to -0.16 by exchange. Wider terraces weren't tried. "], "meanings": "An adsorption energy is from the clean slab and the free atom, and is negative where the atom binds. The terrace's hop runs along the step, between the first and second rows behind the edge's own. A barrier for descending counts from the lowest site at the brink, or from the terrace's if the brink has none. An Ehrlich–Schwoebel barrier is the descent's saddle less that of the terrace's hop. In an exchange the adatom takes the place of an atom of the edge, and pushes it out to the step's foot. Exchange on the terrace and along the foot isn't covered, though on some (100) faces it is the terrace's easier move.", "energies_eV": {"barrier for hopping on the terrace": {"r²SCAN+rVV10": 0.15, "PBEsol": 0.15, "RPBE": 0.116}, "barrier for hopping along the step's foot": {"r²SCAN+rVV10": 0.444, "PBEsol": 0.512, "RPBE": 0.337}, "barrier for descending by a hop": {"r²SCAN+rVV10": 0.314, "PBEsol": 0.347, "RPBE": 0.307}, "Ehrlich–Schwoebel barrier, by a hop": {"r²SCAN+rVV10": 0.044, "PBEsol": 0.048, "RPBE": 0.013}, "energy at the step's foot, from the terrace": {"r²SCAN+rVV10": -0.526, "PBEsol": -0.581, "RPBE": -0.316}, "adsorption energy at the step's foot": {"r²SCAN+rVV10": -4.224, "PBEsol": -4.207, "RPBE": -3.007}}, "agreement_between_methods": ["The barrier for hopping along the step's foot spans 0.175 eV among these 3 methods, or 41% of their mean size.", "The adsorption energy at the step's foot spans 1.217 eV among these 3 methods, or 32% of their mean size.", "They agree on the sign of each energy that more than one of them gives."], "rates_per_second": {"about": "At 25, 100, 250 and 400 °C, for crossing one copy of that saddle from the site that its barrier counts from, by transition-state theory with no tunnelling or recrossing. Every method takes r²SCAN+rVV10's prefactors, which treat the adatom alone, on a held slab, as a quantum harmonic oscillator. The prefactors haven't been checked against measurements, and an error of 0.1 eV in a barrier changes a rate 49-fold at 25 °C and 5.6-fold at 400 °C.", "hopping on the terrace": {"prefactor": "1.1e12, 1.1e12, 1.1e12, 1.1e12 (from vibrations of 1.4, 1.5 and 3.7 THz at the site, and 1.8 and 3.8 THz across the saddle)", "note": "The barrier is under 3 kT from 250 °C in RPBE, and from 400 °C in r²SCAN+rVV10 and PBEsol. The motion is then no longer by separate hops, and the rate is only a scale.", "r²SCAN+rVV10": "3.2e9, 1.0e10, 4.0e10, 8.3e10", "PBEsol": "3.2e9, 1.0e10, 4.0e10, 8.3e10", "RPBE": "1.2e10, 3.0e10, 8.4e10, 1.5e11", "fastest_over_slowest": "3.8, 2.9, 2.1, 1.8"}, "hopping along the step's foot": {"prefactor": "1.1e12, 1.1e12, 1.1e12, 1.1e12 (from vibrations of 1.2, 2.3 and 3.4 THz at the site, and 2.7 and 3.2 THz across the saddle)", "r²SCAN+rVV10": "3.4e4, 1.1e6, 5.8e7, 5.2e8", "PBEsol": "2.4e3, 1.3e5, 1.3e7, 1.6e8", "RPBE": "2.2e6, 3.1e7, 6.2e8, 3.3e9", "fastest_over_slowest": "9.1e2, 2.3e2, 49, 20"}, "descending by a hop": {"prefactor": "9.8e11, 9.8e11, 9.8e11, 9.8e11 (from vibrations of 1.3, 1.4 and 3.9 THz at the site, and 1.9 and 3.7 THz across the saddle)", "r²SCAN+rVV10": "4.8e6, 5.6e7, 9.3e8, 4.4e9", "PBEsol": "1.3e6, 2.0e7, 4.5e8, 2.5e9", "RPBE": "6.4e6, 7.0e7, 1.1e9, 4.9e9", "fastest_over_slowest": "4.7, 3.5, 2.4, 2"}}, "sites_and_saddles_in_r²SCAN+rVV10": {"terrace site": {"nearest_neighbours_A": "2 Os at 2.69, 1 Os at 2.71", "distance_beyond_the_edge's_row_A": -3.81, "height_over_the_edge's_row_A": 2.19, "most_displaced_atom_of_the_slab": "Os, by 0.03 Å", "adatom's_Bader_charge_e": -0.21, "adatom's_Hirshfeld_moment_muB": 0.0, "change_in_the_work_function_eV": -0.23, "atoms_around_the_adatom_A": "Au 0.00 0.00 0.00; Os -1.39 -0.31 -2.28; Os 1.39 -0.31 -2.28; Os 0.00 2.06 -1.76; Os 0.00 -2.60 -2.81; Os -2.74 2.04 -1.77; Os 2.74 2.04 -1.77"}, "saddle on the terrace": {"energy_over_the_terrace_site_eV": 0.15, "nearest_neighbours_A": "1 Os at 2.62, 1 Os at 2.63", "distance_beyond_the_edge's_row_A": -3.38, "height_over_the_edge's_row_A": 2.24, "most_displaced_atom_of_the_slab": "Os, by 0.04 Å", "adatom's_Bader_charge_e": -0.2, "adatom's_Hirshfeld_moment_muB": 0.0, "change_in_the_work_function_eV": -0.23, "adatom's_rough_share_of_the_motion_along_the_path": 0.99, "atoms_around_the_adatom_A": "Au 0.00 0.00 0.00; Os -0.66 -0.72 -2.43; Os 0.75 1.65 -1.91; Os -2.01 1.62 -1.90; Os 2.10 -0.71 -2.42; Os -0.64 3.82 -1.43"}, "site at the brink": {"energy_over_the_terrace_site_eV": -0.119, "nearest_neighbours_A": "2 Os at 2.70, 1 Os at 2.73", "distance_beyond_the_edge's_row_A": -0.64, "height_over_the_edge's_row_A": 2.21, "most_displaced_atom_of_the_slab": "Os, by 0.03 Å", "adatom's_Bader_charge_e": -0.24, "adatom's_Hirshfeld_moment_muB": 0.0, "change_in_the_work_function_eV": -0.22, "atoms_around_the_adatom_A": "Au 0.00 0.00 0.00; Os 1.39 1.14 -2.01; Os -1.39 1.14 -2.01; Os 0.00 -1.08 -2.50; Os -2.74 -1.07 -2.51; Os 2.74 -1.07 -2.51"}, "saddle of the descent by a hop": {"energy_over_the_terrace_site_eV": 0.195, "nearest_neighbours_A": "2 Os at 2.60", "distance_beyond_the_edge's_row_A": 1.67, "height_over_the_edge's_row_A": 1.46, "most_displaced_atom_of_the_slab": "Os, by 0.07 Å", "adatom's_Bader_charge_e": -0.26, "adatom's_Hirshfeld_moment_muB": 0.0, "change_in_the_work_function_eV": -0.05, "adatom's_rough_share_of_the_motion_along_the_path": 0.99, "atoms_around_the_adatom_A": "Au 0.00 0.00 0.00; Os -1.42 -1.28 -1.77; Os 1.42 -1.28 -1.77; Os 0.00 0.10 -3.56; Os 0.00 -3.47 -2.28; Os -1.37 2.38 -3.14; Os 1.37 2.38 -3.14"}, "site at the step's foot": {"energy_over_the_terrace_site_eV": -0.526, "nearest_neighbours_A": "1 Os at 2.70, 4 Os at 2.81", "distance_beyond_the_edge's_row_A": 2.45, "height_over_the_edge's_row_A": 0.18, "most_displaced_atom_of_the_slab": "Os, by 0.07 Å", "adatom's_Bader_charge_e": -0.28, "adatom's_Hirshfeld_moment_muB": 0.0, "change_in_the_work_function_eV": -0.01, "atoms_around_the_adatom_A": "Au 0.00 0.00 0.00; Os 0.00 -0.96 -2.52; Os 1.37 1.34 -2.05; Os 1.38 -2.35 -0.70; Os -1.38 -2.35 -0.70; Os -1.37 1.34 -2.05; Os 2.74 -0.95 -2.47; Os -2.74 -0.95 -2.47; Os 0.00 3.68 -1.55"}, "saddle along the step's foot": {"energy_over_the_terrace_site_eV": -0.083, "nearest_neighbours_A": "1 Os at 2.61, 1 Os at 2.63", "distance_beyond_the_edge's_row_A": 2.61, "height_over_the_edge's_row_A": 0.39, "most_displaced_atom_of_the_slab": "Os, by 0.04 Å", "adatom's_Bader_charge_e": -0.22, "adatom's_Hirshfeld_moment_muB": 0.0, "change_in_the_work_function_eV": -0.03, "adatom's_rough_share_of_the_motion_along_the_path": 0.99, "atoms_around_the_adatom_A": "Au 0.00 0.00 0.00; Os 0.00 1.22 -2.30; Os 0.00 -2.46 -0.93; Os -1.38 -1.06 -2.73; Os 1.38 -1.06 -2.73; Os -2.74 1.22 -2.30; Os 2.74 1.22 -2.30; Os -2.74 -2.47 -0.95; Os 2.74 -2.47 -0.95"}}, "clean_surface": {"work_function_eV": {"r²SCAN+rVV10": 5.12, "PBEsol": 5.12, "RPBE": 4.86}}, "free_atom": {"moment_muB": {"r²SCAN+rVV10": 1.0, "PBEsol": 1.0, "RPBE": 1.0}}, "run_times": ["r²SCAN+rVV10 relaxation of a bulk metal in the DFT code (2 atoms): 18 s on 8 vCPUs (AMD EPYC).", "r²SCAN+rVV10 relaxation of a clean slab (108 atoms): 79 s on one H100.", "search for sites and paths on the learned potential PET-MAD-S v1.6.0 (109 atoms): 317 s on 8 vCPUs (Intel Xeon).", "r²SCAN+rVV10 single points that steer the search in the DFT code, 4 runs (109 atoms): 26 to 34 s each on one H100.", "search for sites and paths on the learned potential PET-MAD-S v1.6.0, corrected to the DFT points so far, 2 runs (109 atoms): 349 to 371 s each on 8 vCPUs (Intel Xeon).", "r²SCAN+rVV10 points that settle a minimum, and its search for lower states, in the DFT code, 3 runs (109 atoms): 96 to 105 s each on one H100.", "r²SCAN+rVV10 points that settle a saddle, and its search for lower states, in the DFT code, 3 runs (109 atoms): 106 to 186 s each on one H100.", "r²SCAN+rVV10 single point of a clean slab, with the search for lower states, in the DFT code (108 atoms): 69 s on one H100.", "r²SCAN+rVV10 states of a free atom in the DFT code (1 atoms): 41 s on 8 vCPUs (AMD EPYC).", "r²SCAN+rVV10 single points for the adatom's vibrations in the DFT code, 6 runs (109 atoms): 39 to 45 s each on one H100.", "PBEsol relaxation of a bulk metal in the DFT code (2 atoms): 9 s on 8 vCPUs (AMD EPYC).", "PBEsol relaxation of a clean slab, 2 runs (108 atoms): 11 to 28 s each on one H100.", "PBEsol single point of a clean slab, with the search for lower states, in the DFT code (108 atoms): 27 s on one H100.", "PBEsol states of a free atom in the DFT code (1 atoms): 10 s on 8 vCPUs (AMD EPYC).", "PBEsol points that settle a minimum, and its search for lower states, in the DFT code, 3 runs (109 atoms): 38 to 52 s each on one H100.", "PBEsol points that settle a saddle, and its search for lower states, in the DFT code, 3 runs (109 atoms): 40 to 52 s each on one H100.", "RPBE relaxation of a bulk metal in the DFT code (2 atoms): 9 s on 8 vCPUs (AMD EPYC).", "RPBE relaxation of a clean slab, 2 runs (108 atoms): 10 to 28 s each on one H100.", "RPBE single point of a clean slab, with the search for lower states, in the DFT code (108 atoms): 32 s on one H100.", "RPBE states of a free atom in the DFT code (1 atoms): 9 s on 8 vCPUs (AMD EPYC).", "RPBE points that settle a minimum, and its search for lower states, in the DFT code, 3 runs (109 atoms): 41 to 44 s each on one H100.", "RPBE points that settle a saddle, and its search for lower states, in the DFT code, 3 runs (109 atoms): 46 to 62 s each on one H100."]}